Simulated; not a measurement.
{"formula": "Mn7F16", "space_group": "R-3", "property": "relaxed structure and formation energy", "method": {"name": "r²SCAN+U (U = 1.7 eV on Mn)", "program": "dft", "known_error": "On oxides and halides with a U in our tests, it missed measured formation enthalpies by 0.03 eV per atom and volumes by 1% on average. Its competing phases and elements may have used any of our builds. Put on one zero, their energies agreed within 0.13 meV per atom in nine of ten, but about one magnetic run in fifty ended in another state."}, "notes": ["A learned potential took the relaxation's first steps, and DFT finished it. No distortion of lower symmetry was looked for, except any that an order of spins or orbitals brings, so the crystal may be unstable against one.", "The hull is built from a list of measured and predicted phases of these elements, in the same method. Most of those were relaxed by a learned potential and then loosely by DFT, which in a few left the potential's cell as it was.", "The energies of the metals with a U, and of O₂, F₂ and Cl₂, each have a shift that is fitted to measured formation enthalpies.", "In our tests on fluorides of Cr and Co, the method favoured the metal's higher valence by about 0.2 eV per metal atom, which bears on the energy above the hull.", "A label such as Mn1 counts that element's sites, in the structure's order.", "The formation energy is relative to Mn's fitted energy and F₂'s fitted energy.", "Our list of phases has no other structure of this formula, so none was compared.", "Its gap is called direct or indirect in the zone of the magnetic cell, which is twice as large as the crystal's primitive cell and folds its bands.", "In our tests on five chlorides and bromides, the gap in r²SCAN with a U was up to 1.5 eV too narrow. We have tested no fluoride, whose gap may be several eV too narrow.", "r²SCAN+U can choose the wrong magnetic order, or give one to a crystal that really has none."], "structure": {"cell": {"a": 6.472, "c": 25.952}, "sites": [["Mn", "3a", 0, 0, 0], ["Mn", "18f", 0.0033, 0.3665, 0.887], ["F", "6c", 0, 0, 0.2366], ["F", "6c", 0, 0, 0.4289], ["F", "18f", 0.0173, 0.2798, 0.1379], ["F", "18f", 0.009, 0.2365, 0.9582]], "relaxed_in": "r²SCAN+U (U = 1.7 eV on Mn)", "before_relaxation": {"source": "a calculated one from the Materials Project", "space_group": "R-3", "cell": {"a": 6.422, "c": 25.94}, "sites": [["Mn", "3a", 0, 0, 0], ["Mn", "18f", 0.0023, 0.3666, 0.8873], ["F", "6c", 0, 0, 0.2373], ["F", "6c", 0, 0, 0.4251], ["F", "18f", 0.0183, 0.283, 0.1374], ["F", "18f", 0.0242, 0.2426, 0.9596]]}}, "values": {"formation_energy_eV_per_atom": -2.864, "energy_above_hull_meV_per_atom": 30, "band_gap_eV": 1.18, "gap_is_direct": true, "least_direct_gap_eV": 1.18, "density_g_per_cm3": 3.64, "volume_Å3_per_atom": 13.64, "magnetic_order": "antiferromagnetic", "kind_of_order_is_decided_in_this_method": true, "net_moment_μB_per_formula_unit": 0.0, "dimensions_of_bonding": 3, "is_polar": false, "nearest_neighbours_Å": {"Mn–F": 1.85}, "neighbours": {"Mn1": "6 F at 1.85 Å [MnF₆ octahedron]", "Mn2": "7 F at 2.04 to 2.45 Å", "F1": "3 Mn at 2.09 Å", "F2": "3 Mn at 2.13 Å", "F3": "4 Mn at 2.14 to 2.45 Å", "F4": "2 Mn at 1.85 and 2.04 Å (151° apart)"}, "shortest_distances_of_other_pairs_Å": {"Mn–Mn": 3.48}, "lowest_mixture_of_other_formulas": [{"formula": "Mn2F5", "space_group": "P-1", "share_of_atoms": 0.609, "formation_energy_eV_per_atom": -2.855, "structure_is_from": "our own calculations"}, {"formula": "MnF2", "space_group": "P4_2/mnm", "share_of_atoms": 0.391, "formation_energy_eV_per_atom": -2.953, "structure_is_from": "the Materials Project"}], "energy_above_that_mixture_meV_per_atom": 30}, "notes_on_the_results": {"notes": ["Through its 6 F, Mn1 shares corners with 6 Mn (Mn–F–Mn 151°). Through its 7 F, Mn2 shares edges with 7 Mn, and corners with 3 Mn.", "The relaxed crystal is itself among the listed phases, one from Alexandria.", "Occupations of the d shells' natural orbitals, out of 1 for each spin, with U = 1.7 eV on Mn: Mn1, majority 0.99 × 3, 0.54 × 2 and minority 0.21 × 2, 0.09 × 3; Mn2, majority 1.00 × 3, 0.99, 0.95 and minority 0.07, 0.06, 0.03 × 2, 0.02."]}, "run_times": {"relaxation_and_ground_state": ["The learned potential PET-OMat, first guess at the structure, which DFT may not use (23 atoms): 11 s on 4 vCPUs (AMD EPYC).", "r²SCAN+U single point, 8 runs (spin-polarised): from 14 s (23 atoms, 32 k-points) to 60 s (46 atoms, 16 k-points, light settings) on 4 vCPUs, summing to 3.6 min.", "r²SCAN+U single point, 15 runs (spin-polarised): from 11 s (23 atoms, 32 k-points, light settings) to 59 s (46 atoms, 72 k-points) on 16 vCPUs, summing to 4.9 min.", "r²SCAN+U single point (46 atoms, 60 k-points, spin-polarised): 4 s on one H100 GPU.", "r²SCAN+U relaxation (23 atoms, 81 k-points, spin-polarised, 6 steps): 37 s on 4 vCPUs (Intel Xeon 6975P-C).", "r²SCAN+U relaxation, 4 runs (spin-polarised): from 26 s (23 atoms, 81 k-points, 8 steps) to 68 s (23 atoms, 81 k-points, 6 steps) on 16 vCPUs, summing to 3.1 min.", "r²SCAN+U relaxation (46 atoms, 36 k-points, spin-polarised, 7 steps): 6 s on one H100 GPU.", "r²SCAN+U single point with band energies, 2 runs (46 atoms, 60 k-points, spin-polarised): 4 s (bands at 15 k-points) and 5 s (bands at 85 k-points) on one H100 GPU.", "r²SCAN+U single point with band energies (46 atoms, 60 k-points, bands at 46 k-points, spin-polarised): 65 s on 16 vCPUs (AMD EPYC).", "Together these used 2.7 vCPU-hours and 19 s of an H100."]}}